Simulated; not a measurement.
{"material": "amorphous Si₁₁As₆Se₈₃", "nominal_atomic_percent": {"As": 6.0, "Se": 83.0, "Si": 11.0}, "how_its_cells_were_made": "A learned potential (a NEP) cooled 6 melts of about 100 atoms (starting temperature 1200 K) at 0.7 K/ps, under 0.3 GPa, and another, PET-MAD, annealed them. VASP, in r²SCAN+rVV10 without spin, then relaxed each glass's atoms and volume at 0 K. The melts were cooled under a load, which was chosen to bring six trial glasses near their measured densities. So fast a quench leaves more disorder than a real glass has, and the composition may really crystallise or unmix.", "cell": "Number 4 of 6. One cell's values scatter about the glass's.", "atoms_in_the_cell": {"As": 6, "Se": 83, "Si": 11}, "structure": {"method": "A learned potential's quench, last relaxed in r²SCAN+rVV10 by our DFT code.", "cubic_cell_side_angstrom": 14.589, "positions_angstrom": {"As": [[7.51, 9.9, 12.54], [14.0, 13.52, 3.25], [3.98, 0.49, 5.63], [4.94, 10.53, 6.47], [10.29, 0.01, 10.06], [2.68, 2.15, 9.31]], "Se": [[7.28, 8.47, 2.18], [11.22, 5.49, 7.14], [3.27, 14.33, 9.53], [5.63, 12.78, 7.05], [14.37, 1.27, 3.61], [14.13, 13.63, 10.33], [0.97, 2.64, 10.91], [12.9, 2.94, 13.49], [1.38, 12.53, 4.36], [9.84, 13.54, 7.89], [12.58, 9.61, 5.03], [14.04, 10.1, 2.11], [5.59, 9.05, 0.66], [0.85, 6.95, 0.84], [0.19, 14.19, 1.02], [10.87, 8.0, 10.33], [6.49, 3.21, 5.98], [12.61, 11.16, 8.31], [3.72, 8.04, 8.65], [13.66, 6.87, 4.18], [1.51, 11.39, 8.15], [13.09, 14.47, 6.67], [4.53, 4.89, 11.01], [12.87, 1.81, 5.39], [5.15, 10.79, 10.47], [10.72, 1.99, 1.77], [10.88, 12.83, 1.9], [8.16, 4.31, 3.24], [13.14, 8.5, 10.61], [14.27, 4.33, 7.83], [2.83, 11.35, 1.1], [8.01, 0.77, 10.27], [13.69, 2.76, 9.5], [4.8, 5.71, 3.78], [0.39, 3.46, 14.57], [3.06, 5.65, 12.67], [14.34, 11.14, 13.35], [5.58, 10.79, 4.16], [10.12, 7.76, 12.55], [3.27, 3.92, 1.39], [0.84, 0.29, 7.03], [12.82, 9.07, 7.31], [9.79, 9.95, 13.36], [9.12, 6.44, 6.44], [11.35, 13.95, 14.47], [8.19, 5.01, 1.02], [14.27, 6.47, 10.99], [1.59, 10.49, 10.35], [7.72, 14.23, 1.29], [10.28, 9.39, 4.53], [8.63, 12.6, 4.69], [3.33, 4.89, 7.07], [4.41, 2.55, 10.94], [10.26, 3.25, 3.72], [8.58, 4.28, 11.33], [6.9, 7.36, 10.39], [9.74, 7.12, 4.28], [9.37, 13.48, 13.26], [7.42, 11.56, 10.79], [5.43, 1.56, 7.27], [10.21, 11.3, 8.36], [4.42, 5.34, 14.57], [2.33, 13.47, 12.79], [10.76, 3.99, 10.48], [2.31, 8.89, 3.79], [5.46, 1.8, 13.95], [10.27, 12.5, 11.29], [8.89, 7.27, 0.98], [5.53, 0.05, 3.84], [0.85, 5.99, 9.04], [8.31, 2.1, 12.18], [12.07, 5.11, 13.43], [6.68, 5.7, 8.65], [9.29, 0.32, 4.71], [11.95, 5.43, 1.18], [6.31, 11.05, 14.28], [3.07, 2.44, 4.48], [6.99, 1.92, 1.12], [10.52, 3.51, 8.18], [5.73, 7.26, 5.4], [3.41, 1.7, 0.44], [6.92, 9.4, 7.35], [0.04, 4.72, 3.62]], "Si": [[4.88, 6.5, 7.42], [0.78, 12.22, 11.64], [6.36, 12.82, 4.88], [1.26, 13.56, 8.81], [9.64, 0.1, 2.48], [14.21, 5.1, 1.41], [5.73, 8.96, 9.26], [0.41, 8.1, 2.75], [1.5, 10.81, 2.88], [4.47, 4.04, 5.28], [1.24, 12.47, 14.52]]}}, "density": {"method": "The volume that VASP's r²SCAN+rVV10 gave after the learned potential's quench.", "known_error": "It was about 4% under the measured density in 32 chalcogenide glasses and films.", "g_per_cm3": 3.91}, "thermal_conductivity": {"method": "Calculated by the harmonic theory of Allen and Feldman, in r²SCAN+rVV10 without spin, by our plane-wave PAW DFT code. That relaxed the cell's atoms again at its volume, to 0.003 eV/Å, and found its force constants by perturbation theory, at 300 eV and Γ. They were interpolated to 4×4×4 wavevectors, with the long-ranged forces of the Born charges. A mode's diffusivity sums its couplings to the others by the heat flux, and we gave that sum's delta function a Gaussian's standard deviation of 0.4 meV, which is four spacings of the lower half of the modes. The modes have Bose–Einstein statistics, and the structure is frozen at every temperature. Anharmonicity, the long free paths of sound waves, any electrons' heat and a film's interfaces are left out.", "known_error": "It usually reads low, and it failed its check on changes. For about 35 chalcogenide glasses and films at room temperature, it gave a median of about 0.75 of the measured value, and 0.6 to 1.15 for eight in ten. Most bulk selenides read about 0.7, as did Ge₂Sb₂Te₅, the best-measured film, while one laboratory's films and two Te-rich glasses mostly read high. It followed the changes among bulk Ge–Ga–Se glasses, but among like tellurides it did worse than assuming none. Other temperatures are unchecked, and many such glasses soften or crystallise below 600 K.", "at_300_k_w_per_m_k": 0.123, "along_x_y_and_z_at_300_k_w_per_m_k": [0.0849, 0.146, 0.139], "by_temperature_w_per_m_k": {"100 K": 0.112, "150 K": 0.118, "200 K": 0.121, "250 K": 0.122, "300 K": 0.123, "400 K": 0.124, "500 K": 0.125, "600 K": 0.125}}, "dielectric_response": {"method": "Perturbation theory in r²SCAN+rVV10 by our DFT code, on one shifted k-point, with the ions' part from the harmonic modes at Γ. One soft mode can dominate that part in a cell.", "known_error": "These weren't checked against measurements, and defect levels in a quenched cell's gap can inflate them. In 99 chalcogenide cells the electronic constant was a median 6% above that of a method in VASP, and the static one 9%.", "electronic_dielectric_constant": 6.12, "static_dielectric_constant": 7.81, "mean_born_charges_e": {"As": 1.66, "Se": -0.42, "Si": 2.26}}, "run_times": ["r²SCAN+rVV10 relaxation, perturbation theory with a field and Allen–Feldman sums in our DFT code (100 atoms): 979 s on 16 vCPUs (AMD EPYC)."]}